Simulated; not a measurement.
{"material": "amorphous Si₀.₈Tm₀.₂O₁.₉ on 4H-SiC", "family": "amorphous insulators on GaN and silicon carbide", "design": {"channel": "4H-SiC", "host": "Si", "guest": "Tm", "share": 0.2, "nitrogen": 0}, "what": "one periodic stack of amorphous Si₀.₈Tm₀.₂O₁.₉ and 4H-SiC(0001), with two interfaces", "formula": "Tm8C120H24O88Si152", "method": "Quenched from the melt with the learned potential PET-MAD, and partly relaxed in r²SCAN (our DFT code) with the channel's inner planes held. The barriers use this stack's line-up, HSE06 edges for the channel, and dielectric-dependent PBE0 edges for the vibrating glass. The channel is two mirrored halves, whose backs are capped with hydrogen and face each other across a gap.", "check_against_measurements": {"summary": "Barriers for holes were compared with 18 photoemission values from three groups, mostly of simple oxides on GaN. A change of insulator within one group's values was 0.63 eV off, against 1.03 eV for predicting no change, but among the metal oxides alone it was hardly better than predicting no change. Barriers for electrons failed the same check (1.6 eV off, no better than no change), and oxynitrides, the interface's own dipole and the other properties are unchecked.", "properties": {"barrier for holes": {"bar": "missed, with an error in a change of 0.63 eV, where 0.5 was allowed and predicting no change gives 1.03", "least_change_taken_as_resolved": "0.65 eV"}}, "failed": {"barrier for electrons": "an error in a change of 1.63 eV, against a bar of 0.50 and 1.60 for predicting no change"}}, "known_limit": "Against 12 measured cases on GaN and SiC, ten of this method's conduction edges were within about 0.8 eV, as often high as low. MgO's was about 3 eV too low, and that of an oxide of Al and Ti 1.5 eV too high. So a change in the barrier for electrons between insulators was no better than predicting none. Where our DFT code holds a lanthanide's 4f shell in the core, it uses pslibrary's PAW files with an added f projector. That projector was set by agreement with VASP, so a repeat in VASP isn't wholly independent.", "caveats": ["The learned potential treated Tm as Lu. DFT has Tm with its 4f shell in the core, so the edges leave out any 4f levels.", "By our own rule, a cell is partly crystallised if its cations' strongest Bragg peak is over half a perfect crystal's. Glassy ones have 0.15 to 0.4 of it, and some lie between.", "The hybrid's gaps of these glasses can miss those of real films by about 2 eV either way. Silica's is 9.9 eV against a measured 8.9 (Afanas'ev and Stesmans, 2000), and MgO's barriers on GaN are 2.3 eV for holes and 0.1 for electrons, against a measured 1.2 and 2.8 (Supardan and colleagues, 2019)."], "against_photoemission": "This very pair wasn't compared. In the check's SiO₂ on 4H-SiC, the insulator's conduction edge over the channel's valence edge is 0.13 eV above one group's measured value, and the barrier for holes is 0.88 eV above one group's measured value. This design may miss by another amount.", "quench_ps": 13.8, "partly_crystallised": false, "strongest_bragg_peak_of_the_cations": 0.213, "barriers_ev": {"electrons": 2.314, "holes": 2.953}, "r2scan_gap_at_one_k_point_ev": 3.069, "largest_force_left_ev_angstrom": 0.042, "structure_from_learned_potential": {"lattice_angstrom": [[9.228, 5.328, 0.0], [-9.228, 5.328, 0.0], [0.0, 0.0, 46.906]], "sites_fractional": [["Si", 0.0, 0.5049, 0.5836], ["Si", 0.1672, 0.8415, 0.5819], ["Si", 0.9901, 0.9977, 0.5863], ["Si", 0.1656, 0.3341, 0.5853], ["Si", 0.3279, 0.6685, 0.5832], ["Si", 0.3323, 0.1691, 0.583], ["Si", 0.4994, 0.5067, 0.5846], ["Si", 0.6624, 0.8323, 0.5822], ["Si", 0.4925, 0.0007, 0.5848], ["Si", 0.6654, 0.3329, 0.5865], ["Si", 0.8403, 0.6657, 0.5856], ["Si", 0.8287, 0.1648, 0.585], ["C", 0.1647, 0.6718, 0.5696], ["C", 0.3338, 0.0046, 0.5688], ["C", 0.1605, 0.1643, 0.5722], ["C", 0.3305, 0.501, 0.5709], ["C", 0.4965, 0.8351, 0.5708], ["C", 0.5005, 0.3379, 0.5721], ["C", 0.6703, 0.6678, 0.5716], ["C", 0.8308, 0.0011, 0.5704], ["C", 0.6632, 0.1663, 0.5722], ["C", 0.8295, 0.4972, 0.5709], ["C", 0.9969, 0.8368, 0.5712], ["C", 0.9977, 0.3333, 0.5723], ["Si", 0.1664, 0.6676, 0.53], ["Si", 0.3338, 0.0007, 0.5297], ["Si", 0.1647, 0.1654, 0.5311], ["Si", 0.3326, 0.4998, 0.5306], ["Si", 0.4992, 0.8341, 0.5305], ["Si", 0.5008, 0.3345, 0.5311], ["Si", 0.6678, 0.6664, 0.5309], ["Si", 0.8337, 0.0004, 0.5304], ["Si", 0.666, 0.1667, 0.5311], ["Si", 0.832, 0.4991, 0.5308], ["Si", 0.9989, 0.8342, 0.5307], ["Si", 0.9995, 0.3331, 0.5312], ["C", 0.1667, 0.5, 0.5173], ["C", 0.3333, 0.8333, 0.5173], ["C", 0.1667, 1.0, 0.5173], ["C", 0.3333, 0.3333, 0.5173], ["C", 0.5, 0.6667, 0.5173], ["C", 0.5, 0.1667, 0.5173], ["C", 0.6667, 0.5, 0.5173], ["C", 0.8333, 0.8333, 0.5173], ["C", 0.6667, 1.0, 0.5173], ["C", 0.8333, 0.3333, 0.5173], ["C", 0.0, 0.6667, 0.5173], ["C", 0.0, 0.1667, 0.5173], ["Si", 0.1667, 0.5, 0.4769], ["Si", 0.3333, 0.8333, 0.4769], ["Si", 0.1667, 1.0, 0.4769], ["Si", 0.3333, 0.3333, 0.4769], ["Si", 0.5, 0.6667, 0.4769], ["Si", 0.5, 0.1667, 0.4769], ["Si", 0.6667, 0.5, 0.4769], ["Si", 0.8333, 0.8333, 0.4769], ["Si", 0.6667, 1.0, 0.4769], ["Si", 0.8333, 0.3333, 0.4769], ["Si", 0.0, 0.6667, 0.4769], ["Si", 0.0, 0.1667, 0.4769], ["C", 0.1667, 0.6667, 0.4634], ["C", 0.3333, 0.0, 0.4634], ["C", 0.1667, 0.1667, 0.4634], ["C", 0.3333, 0.5, 0.4634], ["C", 0.5, 0.8333, 0.4634], ["C", 0.5, 0.3333, 0.4634], ["C", 0.6667, 0.6667, 0.4634], ["C", 0.8333, 0.0, 0.4634], ["C", 0.6667, 0.1667, 0.4634], ["C", 0.8333, 0.5, 0.4634], ["C", 0.0, 0.8333, 0.4634], ["C", 0.0, 0.3333, 0.4634], ["Si", 0.1667, 0.6667, 0.4232], ["Si", 0.3333, 0.0, 0.4232], ["Si", 0.1667, 0.1667, 0.4232], ["Si", 0.3333, 0.5, 0.4232], ["Si", 0.5, 0.8333, 0.4232], ["Si", 0.5, 0.3333, 0.4232], ["Si", 0.6667, 0.6667, 0.4232], ["Si", 0.8333, 0.0, 0.4232], ["Si", 0.6667, 0.1667, 0.4232], ["Si", 0.8333, 0.5, 0.4232], ["Si", 0.0, 0.8333, 0.4232], ["Si", 0.0, 0.3333, 0.4232], ["C", 1.0, 0.5, 0.4099], ["C", 0.1667, 0.8333, 0.4099], ["C", 0.0, 0.0, 0.4099], ["C", 0.1667, 0.3333, 0.4099], ["C", 0.3333, 0.6667, 0.4099], ["C", 0.3333, 0.1667, 0.4099], ["C", 0.5, 0.5, 0.4099], ["C", 0.6667, 0.8333, 0.4099], ["C", 0.5, 1.0, 0.4099], ["C", 0.6667, 0.3333, 0.4099], ["C", 0.8333, 0.6667, 0.4099], ["C", 0.8333, 0.1667, 0.4099], ["Si", 1.0, 0.5, 0.3695], ["Si", 0.1667, 0.8333, 0.3695], ["Si", 0.0, 0.0, 0.3695], ["Si", 0.1667, 0.3333, 0.3695], ["Si", 0.3333, 0.6667, 0.3695], ["Si", 0.3333, 0.1667, 0.3695], ["Si", 0.5, 0.5, 0.3695], ["Si", 0.6667, 0.8333, 0.3695], ["Si", 0.5, 1.0, 0.3695], ["Si", 0.6667, 0.3333, 0.3695], ["Si", 0.8333, 0.6667, 0.3695], ["Si", 0.8333, 0.1667, 0.3695], ["C", 0.1667, 0.6667, 0.3561], ["C", 0.3333, 0.0, 0.3561], ["C", 0.1667, 0.1667, 0.3561], ["C", 0.3333, 0.5, 0.3561], ["C", 0.5, 0.8333, 0.3561], ["C", 0.5, 0.3333, 0.3561], ["C", 0.6667, 0.6667, 0.3561], ["C", 0.8333, 0.0, 0.3561], ["C", 0.6667, 0.1667, 0.3561], ["C", 0.8333, 0.5, 0.3561], ["C", 0.0, 0.8333, 0.3561], ["C", 0.0, 0.3333, 0.3561], ["H", 0.1667, 0.6667, 0.3333], ["H", 0.3333, 0.0, 0.3333], ["H", 0.1667, 0.1667, 0.3333], ["H", 0.3333, 0.5, 0.3333], ["H", 0.5, 0.8333, 0.3333], ["H", 0.5, 0.3333, 0.3333], ["H", 0.6667, 0.6667, 0.3333], ["H", 0.8333, 0.0, 0.3333], ["H", 0.6667, 0.1667, 0.3333], ["H", 0.8333, 0.5, 0.3333], ["H", 0.0, 0.8333, 0.3333], ["H", 0.0, 0.3333, 0.3333], ["Si", 0.002, 0.5036, 0.9997], ["Si", 0.1686, 0.8348, 0.0007], ["Si", 0.0059, 0.0022, 0.0024], ["Si", 0.1647, 0.3297, 0.0008], ["Si", 0.3364, 0.6677, 0.9996], ["Si", 0.3341, 0.1689, 0.001], ["Si", 0.5044, 0.5078, 0.9959], ["Si", 0.6771, 0.8487, 0.9986], ["Si", 0.4978, 0.9998, 0.9992], ["Si", 0.6621, 0.3331, 0.9999], ["Si", 0.8403, 0.6737, 0.9989], ["Si", 0.8332, 0.1738, 0.0022], ["C", 0.1694, 0.669, 0.0132], ["C", 0.3337, 0.0002, 0.0135], ["C", 0.1682, 0.1676, 0.015], ["C", 0.3361, 0.5, 0.0118], ["C", 0.5045, 0.8362, 0.0125], ["C", 0.5005, 0.341, 0.0127], ["C", 0.6709, 0.6741, 0.0101], ["C", 0.8396, 0.0076, 0.0141], ["C", 0.6629, 0.1673, 0.0138], ["C", 0.8333, 0.5029, 0.0123], ["C", 0.0026, 0.8337, 0.0146], ["C", 0.0017, 0.3383, 0.0138], ["Si", 0.1671, 0.6671, 0.0536], ["Si", 0.3335, 0.9997, 0.0538], ["Si", 0.1669, 0.1669, 0.0544], ["Si", 0.3346, 0.4997, 0.053], ["Si", 0.5011, 0.8341, 0.0532], ["Si", 0.5001, 0.3357, 0.0532], ["Si", 0.6668, 0.6674, 0.0526], ["Si", 0.8341, 0.0011, 0.0541], ["Si", 0.6652, 0.1664, 0.0538], ["Si", 0.8333, 0.5008, 0.0532], ["Si", 0.0004, 0.8328, 0.0543], ["Si", 0.0004, 0.3345, 0.054], ["C", 0.1667, 0.5, 0.067], ["C", 0.3333, 0.8333, 0.067], ["C", 0.1667, 1.0, 0.067], ["C", 0.3333, 0.3333, 0.067], ["C", 0.5, 0.6667, 0.067], ["C", 0.5, 0.1667, 0.067], ["C", 0.6667, 0.5, 0.067], ["C", 0.8333, 0.8333, 0.067], ["C", 0.6667, 1.0, 0.067], ["C", 0.8333, 0.3333, 0.067], ["C", 0.0, 0.6667, 0.067], ["C", 0.0, 0.1667, 0.067], ["Si", 0.1667, 0.5, 0.1074], ["Si", 0.3333, 0.8333, 0.1074], ["Si", 0.1667, 1.0, 0.1074], ["Si", 0.3333, 0.3333, 0.1074], ["Si", 0.5, 0.6667, 0.1074], ["Si", 0.5, 0.1667, 0.1074], ["Si", 0.6667, 0.5, 0.1074], ["Si", 0.8333, 0.8333, 0.1074], ["Si", 0.6667, 1.0, 0.1074], ["Si", 0.8333, 0.3333, 0.1074], ["Si", 0.0, 0.6667, 0.1074], ["Si", 0.0, 0.1667, 0.1074], ["C", 0.1667, 0.6667, 0.1208], ["C", 0.3333, 0.0, 0.1208], ["C", 0.1667, 0.1667, 0.1208], ["C", 0.3333, 0.5, 0.1208], ["C", 0.5, 0.8333, 0.1208], ["C", 0.5, 0.3333, 0.1208], ["C", 0.6667, 0.6667, 0.1208], ["C", 0.8333, 0.0, 0.1208], ["C", 0.6667, 0.1667, 0.1208], ["C", 0.8333, 0.5, 0.1208], ["C", 0.0, 0.8333, 0.1208], ["C", 0.0, 0.3333, 0.1208], ["Si", 0.1667, 0.6667, 0.161], ["Si", 0.3333, 0.0, 0.161], ["Si", 0.1667, 0.1667, 0.161], ["Si", 0.3333, 0.5, 0.161], ["Si", 0.5, 0.8333, 0.161], ["Si", 0.5, 0.3333, 0.161], ["Si", 0.6667, 0.6667, 0.161], ["Si", 0.8333, 0.0, 0.161], ["Si", 0.6667, 0.1667, 0.161], ["Si", 0.8333, 0.5, 0.161], ["Si", 0.0, 0.8333, 0.161], ["Si", 0.0, 0.3333, 0.161], ["C", 1.0, 0.5, 0.1743], ["C", 0.1667, 0.8333, 0.1743], ["C", 0.0, 0.0, 0.1743], ["C", 0.1667, 0.3333, 0.1743], ["C", 0.3333, 0.6667, 0.1743], ["C", 0.3333, 0.1667, 0.1743], ["C", 0.5, 0.5, 0.1743], ["C", 0.6667, 0.8333, 0.1743], ["C", 0.5, 1.0, 0.1743], ["C", 0.6667, 0.3333, 0.1743], ["C", 0.8333, 0.6667, 0.1743], ["C", 0.8333, 0.1667, 0.1743], ["Si", 1.0, 0.5, 0.2147], ["Si", 0.1667, 0.8333, 0.2147], ["Si", 0.0, 0.0, 0.2147], ["Si", 0.1667, 0.3333, 0.2147], ["Si", 0.3333, 0.6667, 0.2147], ["Si", 0.3333, 0.1667, 0.2147], ["Si", 0.5, 0.5, 0.2147], ["Si", 0.6667, 0.8333, 0.2147], ["Si", 0.5, 1.0, 0.2147], ["Si", 0.6667, 0.3333, 0.2147], ["Si", 0.8333, 0.6667, 0.2147], ["Si", 0.8333, 0.1667, 0.2147], ["C", 0.1667, 0.6667, 0.2282], ["C", 0.3333, 0.0, 0.2282], ["C", 0.1667, 0.1667, 0.2282], ["C", 0.3333, 0.5, 0.2282], ["C", 0.5, 0.8333, 0.2282], ["C", 0.5, 0.3333, 0.2282], ["C", 0.6667, 0.6667, 0.2282], ["C", 0.8333, 0.0, 0.2282], ["C", 0.6667, 0.1667, 0.2282], ["C", 0.8333, 0.5, 0.2282], ["C", 0.0, 0.8333, 0.2282], ["C", 0.0, 0.3333, 0.2282], ["H", 0.1667, 0.6667, 0.251], ["H", 0.3333, 0.0, 0.251], ["H", 0.1667, 0.1667, 0.251], ["H", 0.3333, 0.5, 0.251], ["H", 0.5, 0.8333, 0.251], ["H", 0.5, 0.3333, 0.251], ["H", 0.6667, 0.6667, 0.251], ["H", 0.8333, 0.0, 0.251], ["H", 0.6667, 0.1667, 0.251], ["H", 0.8333, 0.5, 0.251], ["H", 0.0, 0.8333, 0.251], ["H", 0.0, 0.3333, 0.251], ["O", 0.5013, 0.4299, 0.8459], ["Si", 0.7854, 0.0447, 0.9455], ["O", 0.141, 0.6967, 0.6555], ["Si", 0.2877, 0.9694, 0.7594], ["Tm", 0.3564, 0.8191, 0.8651], ["Si", 0.0167, 0.852, 0.9508], ["Si", 0.9054, 0.6615, 0.7017], ["O", 0.9522, 0.2136, 0.7515], ["O", 0.6463, 0.4937, 0.6577], ["O", 0.0109, 0.5256, 0.6172], ["Si", 0.0348, 0.3995, 0.8929], ["O", 0.3474, 0.1647, 0.8275], ["O", 0.6903, 0.7426, 0.9158], ["O", 0.0807, 0.9822, 0.8124], ["O", 0.8022, 0.3038, 0.7848], ["Si", 0.997, 0.8548, 0.7899], ["Si", 0.2076, 0.3512, 0.6535], ["Tm", 0.9287, 0.5018, 0.8142], ["O", 0.8667, 0.3354, 0.9011], ["O", 0.5151, 0.5244, 0.9588], ["O", 0.1313, 0.8124, 0.8735], ["O", 0.2233, 0.2248, 0.918], ["O", 0.7571, 0.2734, 0.7303], ["Si", 0.5622, 0.8142, 0.6784], ["O", 0.8996, 0.9001, 0.7693], ["O", 0.367, 0.3769, 0.6621], ["O", 0.0487, 0.3109, 0.8671], ["O", 0.821, 0.1768, 0.9674], ["O", 0.2755, 0.6605, 0.7327], ["O", 0.0978, 0.2093, 0.6718], ["Si", 0.5152, 0.5197, 0.6528], ["O", 0.2261, 0.5071, 0.6614], ["O", 0.3244, 0.1319, 0.7623], ["Si", 0.7382, 0.8061, 0.8825], ["Si", 0.4465, 0.8806, 0.7966], ["O", 0.12, 0.4031, 0.9217], ["O", 0.1488, 0.8269, 0.9642], ["O", 0.8704, 0.7711, 0.7199], ["O", 0.5469, 0.8419, 0.7122], ["O", 0.0524, 0.6744, 0.7144], ["O", 0.6493, 0.3267, 0.9657], ["Si", 0.1595, 0.3934, 0.84], ["Si", 0.5855, 0.5757, 0.9256], ["O", 0.1786, 0.8748, 0.6162], ["Si", 0.9761, 0.9068, 0.7389], ["O", 0.1299, 0.5776, 0.8856], ["O", 0.8852, 0.7978, 0.8753], ["O", 0.665, 0.3193, 0.6216], ["Si", 0.4904, 0.9888, 0.9296], ["Tm", 0.1113, 0.2676, 0.7203], ["Si", 0.1017, 0.5641, 0.7273], ["O", 0.9493, 0.9866, 0.6239], ["O", 0.5388, 0.3222, 0.7341], ["O", 0.6262, 0.2663, 0.6817], ["O", 0.7688, 0.5093, 0.7095], ["O", 0.3329, 0.6631, 0.9655], ["O", 0.0121, 0.9834, 0.9677], ["O", 0.2702, 0.0129, 0.6639], ["O", 0.3067, 0.9011, 0.7884], ["Tm", 0.4282, 0.2666, 0.9313], ["Tm", 0.0691, 0.9874, 0.6704], ["O", 0.067, 0.4282, 0.7085], ["O", 0.0561, 0.9138, 0.9186], ["Si", 0.0527, 0.9083, 0.8839], ["O", 0.3142, 0.5123, 0.8554], ["O", 0.1685, 0.3245, 0.6197], ["O", 0.4033, 0.7832, 0.824], ["Tm", 0.8146, 0.4369, 0.9358], ["O", 0.5821, 0.0455, 0.8002], ["Si", 0.6912, 0.205, 0.8105], ["Tm", 0.7282, 0.1278, 0.8754], ["Si", 0.8833, 0.3141, 0.754], ["Si", 0.2715, 0.6666, 0.6499], ["O", 0.3222, 0.6734, 0.6172], ["O", 0.3695, 0.9374, 0.7338], ["O", 0.4617, 0.0015, 0.6198], ["O", 0.8701, 0.4715, 0.6603], ["O", 0.9034, 0.5478, 0.8568], ["O", 0.8006, 0.2358, 0.8359], ["Si", 0.9743, 0.6212, 0.6424], ["Tm", 0.1884, 0.6527, 0.9363], ["O", 0.9437, 0.7366, 0.6699], ["O", 0.7101, 0.893, 0.9641], ["O", 0.0594, 0.0356, 0.7166], ["O", 0.4517, 0.5051, 0.9014], ["O", 0.3728, 0.8343, 0.915], ["O", 0.1065, 0.4778, 0.8205], ["Si", 0.109, 0.2488, 0.9343], ["O", 0.626, 0.3122, 0.8177], ["O", 0.132, 0.0566, 0.8661], ["O", 0.4996, 0.5325, 0.6186], ["O", 0.3084, 0.3532, 0.7406], ["O", 0.94, 0.1159, 0.9285], ["O", 0.4631, 0.378, 0.7876], ["O", 0.5546, 0.6624, 0.6713], ["O", 0.0012, 0.5088, 0.9649], ["Si", 0.4224, 0.8145, 0.7357], ["O", 0.7261, 0.9453, 0.6661], ["O", 0.7803, 0.967, 0.8773], ["O", 0.4862, 0.8236, 0.7674], ["O", 0.3281, 0.1622, 0.9674], ["O", 0.8147, 0.1341, 0.6201], ["O", 0.483, 0.1219, 0.9162], ["O", 0.8692, 0.7008, 0.963], ["Si", 0.4665, 0.5311, 0.8662], ["O", 0.6493, 0.4703, 0.9194], ["Si", 0.1797, 0.1155, 0.8334], ["Si", 0.6985, 0.3774, 0.6547], ["Si", 0.4108, 0.3059, 0.7554], ["O", 0.9758, 0.6353, 0.9149], ["O", 0.6651, 0.8417, 0.6169], ["Si", 0.4812, 0.3239, 0.819], ["O", 0.0024, 0.4919, 0.7566], ["O", 0.4156, 0.7992, 0.6648], ["O", 0.484, 0.9861, 0.9645], ["O", 0.5177, 0.0163, 0.8648], ["O", 0.8779, 0.6664, 0.6195], ["O", 0.6611, 0.0276, 0.923], ["O", 0.1462, 0.3013, 0.967], ["Si", 0.0106, 0.6382, 0.8812], ["Si", 0.6683, 0.3376, 0.7141], ["O", 0.1034, 0.8823, 0.7579], ["Si", 0.3208, 0.0113, 0.6321], ["Si", 0.79, 0.9818, 0.6334], ["O", 0.5985, 0.6964, 0.863], ["O", 0.9432, 0.6969, 0.8], ["O", 0.1687, 0.2583, 0.8263], ["O", 0.3347, 0.1584, 0.6176]]}, "structure_after_r2scan": {"lattice_angstrom": [[9.228, 5.328, 0.0], [-9.228, 5.328, 0.0], [0.0, 0.0, 46.906]], "sites_fractional": [["Si", 0.9994, 0.5017, 0.5835], ["Si", 0.1664, 0.8395, 0.5822], ["Si", 0.9898, 0.9952, 0.586], ["Si", 0.1654, 0.3316, 0.5853], ["Si", 0.3281, 0.6658, 0.5833], ["Si", 0.3324, 0.1672, 0.5831], ["Si", 0.4996, 0.5035, 0.5845], ["Si", 0.6616, 0.8298, 0.5822], ["Si", 0.4923, 0.9981, 0.5846], ["Si", 0.6653, 0.3303, 0.5861], ["Si", 0.8398, 0.6631, 0.5857], ["Si", 0.8283, 0.1623, 0.585], ["C", 0.1647, 0.6697, 0.57], ["C", 0.3331, 0.0025, 0.5689], ["C", 0.1609, 0.1626, 0.5723], ["C", 0.3306, 0.4987, 0.5711], ["C", 0.4959, 0.8326, 0.5708], ["C", 0.5003, 0.3355, 0.5719], ["C", 0.6699, 0.6658, 0.5717], ["C", 0.8302, 0.9987, 0.5704], ["C", 0.6631, 0.164, 0.5721], ["C", 0.8295, 0.4953, 0.5708], ["C", 0.9963, 0.8342, 0.5712], ["C", 0.9977, 0.331, 0.5723], ["Si", 0.1665, 0.6675, 0.5303], ["Si", 0.3337, 0.0004, 0.5298], ["Si", 0.1647, 0.165, 0.5311], ["Si", 0.3326, 0.4994, 0.5308], ["Si", 0.499, 0.8336, 0.5305], ["Si", 0.5007, 0.334, 0.5311], ["Si", 0.6679, 0.6661, 0.531], ["Si", 0.8336, 0.0001, 0.5304], ["Si", 0.666, 0.1662, 0.5311], ["Si", 0.8319, 0.4988, 0.5308], ["Si", 0.9988, 0.8338, 0.5307], ["Si", 0.9994, 0.3326, 0.5312], ["C", 0.1667, 0.5, 0.5173], ["C", 0.3333, 0.8333, 0.5173], ["C", 0.1667, 1.0, 0.5173], ["C", 0.3333, 0.3333, 0.5173], ["C", 0.5, 0.6667, 0.5173], ["C", 0.5, 0.1667, 0.5173], ["C", 0.6667, 0.5, 0.5173], ["C", 0.8333, 0.8333, 0.5173], ["C", 0.6667, 1.0, 0.5173], ["C", 0.8333, 0.3333, 0.5173], ["C", 0.0, 0.6667, 0.5173], ["C", 0.0, 0.1667, 0.5173], ["Si", 0.1667, 0.5, 0.4769], ["Si", 0.3333, 0.8333, 0.4769], ["Si", 0.1667, 1.0, 0.4769], ["Si", 0.3333, 0.3333, 0.4769], ["Si", 0.5, 0.6667, 0.4769], ["Si", 0.5, 0.1667, 0.4769], ["Si", 0.6667, 0.5, 0.4769], ["Si", 0.8333, 0.8333, 0.4769], ["Si", 0.6667, 1.0, 0.4769], ["Si", 0.8333, 0.3333, 0.4769], ["Si", 0.0, 0.6667, 0.4769], ["Si", 0.0, 0.1667, 0.4769], ["C", 0.1667, 0.6667, 0.4634], ["C", 0.3333, 0.0, 0.4634], ["C", 0.1667, 0.1667, 0.4634], ["C", 0.3333, 0.5, 0.4634], ["C", 0.5, 0.8333, 0.4634], ["C", 0.5, 0.3333, 0.4634], ["C", 0.6667, 0.6667, 0.4634], ["C", 0.8333, 0.0, 0.4634], ["C", 0.6667, 0.1667, 0.4634], ["C", 0.8333, 0.5, 0.4634], ["C", 0.0, 0.8333, 0.4634], ["C", 0.0, 0.3333, 0.4634], ["Si", 0.1667, 0.6667, 0.4232], ["Si", 0.3333, 0.0, 0.4232], ["Si", 0.1667, 0.1667, 0.4232], ["Si", 0.3333, 0.5, 0.4232], ["Si", 0.5, 0.8333, 0.4232], ["Si", 0.5, 0.3333, 0.4232], ["Si", 0.6667, 0.6667, 0.4232], ["Si", 0.8333, 0.0, 0.4232], ["Si", 0.6667, 0.1667, 0.4232], ["Si", 0.8333, 0.5, 0.4232], ["Si", 0.0, 0.8333, 0.4232], ["Si", 0.0, 0.3333, 0.4232], ["C", 1.0, 0.5, 0.4099], ["C", 0.1667, 0.8333, 0.4099], ["C", 0.0, 0.0, 0.4099], ["C", 0.1667, 0.3333, 0.4099], ["C", 0.3333, 0.6667, 0.4099], ["C", 0.3333, 0.1667, 0.4099], ["C", 0.5, 0.5, 0.4099], ["C", 0.6667, 0.8333, 0.4099], ["C", 0.5, 1.0, 0.4099], ["C", 0.6667, 0.3333, 0.4099], ["C", 0.8333, 0.6667, 0.4099], ["C", 0.8333, 0.1667, 0.4099], ["Si", 1.0, 0.5, 0.3695], ["Si", 0.1667, 0.8333, 0.3695], ["Si", 0.0, 0.0, 0.3695], ["Si", 0.1667, 0.3333, 0.3695], ["Si", 0.3333, 0.6667, 0.3695], ["Si", 0.3333, 0.1667, 0.3695], ["Si", 0.5, 0.5, 0.3695], ["Si", 0.6667, 0.8333, 0.3695], ["Si", 0.5, 1.0, 0.3695], ["Si", 0.6667, 0.3333, 0.3695], ["Si", 0.8333, 0.6667, 0.3695], ["Si", 0.8333, 0.1667, 0.3695], ["C", 0.1667, 0.6667, 0.3561], ["C", 0.3333, 0.0, 0.3561], ["C", 0.1667, 0.1667, 0.3561], ["C", 0.3333, 0.5, 0.3561], ["C", 0.5, 0.8333, 0.3561], ["C", 0.5, 0.3333, 0.3561], ["C", 0.6667, 0.6667, 0.3561], ["C", 0.8333, 0.0, 0.3561], ["C", 0.6667, 0.1667, 0.3561], ["C", 0.8333, 0.5, 0.3561], ["C", 0.0, 0.8333, 0.3561], ["C", 0.0, 0.3333, 0.3561], ["H", 0.1667, 0.6667, 0.3333], ["H", 0.3333, 0.0, 0.3333], ["H", 0.1667, 0.1667, 0.3333], ["H", 0.3333, 0.5, 0.3333], ["H", 0.5, 0.8333, 0.3333], ["H", 0.5, 0.3333, 0.3333], ["H", 0.6667, 0.6667, 0.3333], ["H", 0.8333, 0.0, 0.3333], ["H", 0.6667, 0.1667, 0.3333], ["H", 0.8333, 0.5, 0.3333], ["H", 0.0, 0.8333, 0.3333], ["H", 0.0, 0.3333, 0.3333], ["Si", 0.002, 0.5009, 0.9997], ["Si", 0.169, 0.8325, 0.0009], ["Si", 0.0062, 0.0001, 0.0024], ["Si", 0.1644, 0.3265, 0.0007], ["Si", 0.3362, 0.665, 0.9995], ["Si", 0.3343, 0.1663, 0.0009], ["Si", 0.5043, 0.504, 0.996], ["Si", 0.6765, 0.845, 0.9987], ["Si", 0.4985, 0.9973, 0.9993], ["Si", 0.6623, 0.3304, 0.9998], ["Si", 0.84, 0.671, 0.999], ["Si", 0.8331, 0.1707, 0.0019], ["C", 0.1694, 0.6667, 0.0132], ["C", 0.3346, 0.9983, 0.0135], ["C", 0.1687, 0.1657, 0.015], ["C", 0.3356, 0.4972, 0.0116], ["C", 0.5043, 0.8337, 0.0125], ["C", 0.5009, 0.3383, 0.0128], ["C", 0.6706, 0.6713, 0.0101], ["C", 0.8397, 0.0052, 0.0139], ["C", 0.6637, 0.165, 0.0138], ["C", 0.8335, 0.5007, 0.0122], ["C", 0.0027, 0.8319, 0.0146], ["C", 0.0016, 0.3354, 0.0137], ["Si", 0.167, 0.6667, 0.0535], ["Si", 0.3336, 0.9993, 0.0537], ["Si", 0.167, 0.1665, 0.0543], ["Si", 0.3344, 0.499, 0.0528], ["Si", 0.501, 0.8335, 0.0531], ["Si", 0.5, 0.3351, 0.0531], ["Si", 0.6667, 0.6669, 0.0525], ["Si", 0.8343, 0.0009, 0.054], ["Si", 0.6653, 0.166, 0.0537], ["Si", 0.8333, 0.5003, 0.0531], ["Si", 0.0005, 0.8325, 0.0543], ["Si", 0.0003, 0.3339, 0.0538], ["C", 0.1667, 0.5, 0.067], ["C", 0.3333, 0.8333, 0.067], ["C", 0.1667, 1.0, 0.067], ["C", 0.3333, 0.3333, 0.067], ["C", 0.5, 0.6667, 0.067], ["C", 0.5, 0.1667, 0.067], ["C", 0.6667, 0.5, 0.067], ["C", 0.8333, 0.8333, 0.067], ["C", 0.6667, 1.0, 0.067], ["C", 0.8333, 0.3333, 0.067], ["C", 0.0, 0.6667, 0.067], ["C", 0.0, 0.1667, 0.067], ["Si", 0.1667, 0.5, 0.1074], ["Si", 0.3333, 0.8333, 0.1074], ["Si", 0.1667, 1.0, 0.1074], ["Si", 0.3333, 0.3333, 0.1074], ["Si", 0.5, 0.6667, 0.1074], ["Si", 0.5, 0.1667, 0.1074], ["Si", 0.6667, 0.5, 0.1074], ["Si", 0.8333, 0.8333, 0.1074], ["Si", 0.6667, 1.0, 0.1074], ["Si", 0.8333, 0.3333, 0.1074], ["Si", 0.0, 0.6667, 0.1074], ["Si", 0.0, 0.1667, 0.1074], ["C", 0.1667, 0.6667, 0.1208], ["C", 0.3333, 0.0, 0.1208], ["C", 0.1667, 0.1667, 0.1208], ["C", 0.3333, 0.5, 0.1208], ["C", 0.5, 0.8333, 0.1208], ["C", 0.5, 0.3333, 0.1208], ["C", 0.6667, 0.6667, 0.1208], ["C", 0.8333, 0.0, 0.1208], ["C", 0.6667, 0.1667, 0.1208], ["C", 0.8333, 0.5, 0.1208], ["C", 0.0, 0.8333, 0.1208], ["C", 0.0, 0.3333, 0.1208], ["Si", 0.1667, 0.6667, 0.161], ["Si", 0.3333, 0.0, 0.161], ["Si", 0.1667, 0.1667, 0.161], ["Si", 0.3333, 0.5, 0.161], ["Si", 0.5, 0.8333, 0.161], ["Si", 0.5, 0.3333, 0.161], ["Si", 0.6667, 0.6667, 0.161], ["Si", 0.8333, 0.0, 0.161], ["Si", 0.6667, 0.1667, 0.161], ["Si", 0.8333, 0.5, 0.161], ["Si", 0.0, 0.8333, 0.161], ["Si", 0.0, 0.3333, 0.161], ["C", 1.0, 0.5, 0.1743], ["C", 0.1667, 0.8333, 0.1743], ["C", 0.0, 0.0, 0.1743], ["C", 0.1667, 0.3333, 0.1743], ["C", 0.3333, 0.6667, 0.1743], ["C", 0.3333, 0.1667, 0.1743], ["C", 0.5, 0.5, 0.1743], ["C", 0.6667, 0.8333, 0.1743], ["C", 0.5, 1.0, 0.1743], ["C", 0.6667, 0.3333, 0.1743], ["C", 0.8333, 0.6667, 0.1743], ["C", 0.8333, 0.1667, 0.1743], ["Si", 1.0, 0.5, 0.2147], ["Si", 0.1667, 0.8333, 0.2147], ["Si", 0.0, 0.0, 0.2147], ["Si", 0.1667, 0.3333, 0.2147], ["Si", 0.3333, 0.6667, 0.2147], ["Si", 0.3333, 0.1667, 0.2147], ["Si", 0.5, 0.5, 0.2147], ["Si", 0.6667, 0.8333, 0.2147], ["Si", 0.5, 1.0, 0.2147], ["Si", 0.6667, 0.3333, 0.2147], ["Si", 0.8333, 0.6667, 0.2147], ["Si", 0.8333, 0.1667, 0.2147], ["C", 0.1667, 0.6667, 0.2282], ["C", 0.3333, 0.0, 0.2282], ["C", 0.1667, 0.1667, 0.2282], ["C", 0.3333, 0.5, 0.2282], ["C", 0.5, 0.8333, 0.2282], ["C", 0.5, 0.3333, 0.2282], ["C", 0.6667, 0.6667, 0.2282], ["C", 0.8333, 0.0, 0.2282], ["C", 0.6667, 0.1667, 0.2282], ["C", 0.8333, 0.5, 0.2282], ["C", 0.0, 0.8333, 0.2282], ["C", 0.0, 0.3333, 0.2282], ["H", 0.1667, 0.6667, 0.251], ["H", 0.3333, 0.0, 0.251], ["H", 0.1667, 0.1667, 0.251], ["H", 0.3333, 0.5, 0.251], ["H", 0.5, 0.8333, 0.251], ["H", 0.5, 0.3333, 0.251], ["H", 0.6667, 0.6667, 0.251], ["H", 0.8333, 0.0, 0.251], ["H", 0.6667, 0.1667, 0.251], ["H", 0.8333, 0.5, 0.251], ["H", 0.0, 0.8333, 0.251], ["H", 0.0, 0.3333, 0.251], ["O", 0.5068, 0.3976, 0.8472], ["Si", 0.7863, 0.0376, 0.9454], ["O", 0.1409, 0.6916, 0.6547], ["Si", 0.2888, 0.9448, 0.76], ["Tm", 0.3643, 0.8192, 0.8655], ["Si", 0.0171, 0.8474, 0.9515], ["Si", 0.9033, 0.6387, 0.7019], ["O", 0.9573, 0.1901, 0.7511], ["O", 0.6413, 0.4781, 0.6594], ["O", 0.0072, 0.5175, 0.6173], ["Si", 0.0435, 0.3882, 0.8915], ["O", 0.3455, 0.1361, 0.828], ["O", 0.687, 0.7305, 0.9151], ["O", 0.0807, 0.9495, 0.8133], ["O", 0.797, 0.2748, 0.7824], ["Si", 0.9962, 0.8292, 0.7895], ["Si", 0.2047, 0.3434, 0.6536], ["Tm", 0.9336, 0.4742, 0.8114], ["O", 0.8744, 0.3236, 0.8993], ["O", 0.5169, 0.5166, 0.9587], ["O", 0.1327, 0.7982, 0.8736], ["O", 0.2216, 0.2106, 0.9184], ["O", 0.7642, 0.2496, 0.7277], ["Si", 0.5633, 0.8055, 0.6784], ["O", 0.9053, 0.8832, 0.7694], ["O", 0.3647, 0.3726, 0.6625], ["O", 0.0548, 0.2936, 0.8666], ["O", 0.8203, 0.1714, 0.9669], ["O", 0.2751, 0.637, 0.7318], ["O", 0.099, 0.1969, 0.6714], ["Si", 0.5158, 0.5107, 0.6528], ["O", 0.2199, 0.4985, 0.6615], ["O", 0.3225, 0.1062, 0.763], ["Si", 0.7358, 0.7837, 0.8814], ["Si", 0.4474, 0.8533, 0.7969], ["O", 0.1239, 0.3937, 0.9211], ["O", 0.1494, 0.8223, 0.9644], ["O", 0.8697, 0.7451, 0.7215], ["O", 0.5488, 0.8237, 0.7126], ["O", 0.0506, 0.648, 0.7135], ["O", 0.6493, 0.3214, 0.9657], ["Si", 0.163, 0.3673, 0.8387], ["Si", 0.5889, 0.5646, 0.9256], ["O", 0.1772, 0.8756, 0.6165], ["Si", 0.9785, 0.885, 0.7388], ["O", 0.1388, 0.5658, 0.8841], ["O", 0.8844, 0.7778, 0.8751], ["O", 0.6655, 0.3157, 0.6211], ["Si", 0.4943, 0.9833, 0.9297], ["Tm", 0.1203, 0.2459, 0.7203], ["Si", 0.1015, 0.54, 0.7268], ["O", 0.9475, 0.9815, 0.6239], ["O", 0.5429, 0.2894, 0.7353], ["O", 0.6275, 0.2492, 0.6807], ["O", 0.7667, 0.4871, 0.7105], ["O", 0.3319, 0.6589, 0.9655], ["O", 0.0144, 0.9812, 0.9675], ["O", 0.2747, 0.0086, 0.6642], ["O", 0.3084, 0.8762, 0.789], ["Tm", 0.4317, 0.2616, 0.9313], ["Tm", 0.0676, 0.9722, 0.6686], ["O", 0.0672, 0.402, 0.7087], ["O", 0.0525, 0.8965, 0.9186], ["Si", 0.0504, 0.8901, 0.884], ["O", 0.3187, 0.4795, 0.8538], ["O", 0.1673, 0.3192, 0.6198], ["O", 0.407, 0.7636, 0.8254], ["Tm", 0.8163, 0.4166, 0.9352], ["O", 0.5868, 0.0162, 0.7991], ["Si", 0.6953, 0.1761, 0.8092], ["Tm", 0.7404, 0.1167, 0.8742], ["Si", 0.8849, 0.288, 0.7525], ["Si", 0.2706, 0.6593, 0.6499], ["O", 0.3235, 0.6675, 0.6175], ["O", 0.3716, 0.914, 0.7346], ["O", 0.4615, 0.9967, 0.6196], ["O", 0.8691, 0.4624, 0.6605], ["O", 0.9167, 0.5331, 0.854], ["O", 0.8131, 0.2119, 0.8332], ["Si", 0.9723, 0.6124, 0.6423], ["Tm", 0.1879, 0.6435, 0.9357], ["O", 0.9407, 0.7213, 0.6707], ["O", 0.711, 0.8872, 0.9641], ["O", 0.0599, 0.0116, 0.7159], ["O", 0.4543, 0.4842, 0.9013], ["O", 0.3764, 0.8293, 0.915], ["O", 0.1134, 0.453, 0.8187], ["Si", 0.1094, 0.2388, 0.9343], ["O", 0.6265, 0.2773, 0.8183], ["O", 0.1292, 0.0382, 0.8662], ["O", 0.5033, 0.5236, 0.6187], ["O", 0.3187, 0.3322, 0.7411], ["O", 0.9396, 0.107, 0.9281], ["O", 0.4697, 0.3502, 0.7886], ["O", 0.5597, 0.6569, 0.6704], ["O", 0.002, 0.5039, 0.9647], ["Si", 0.4221, 0.7897, 0.7359], ["O", 0.7257, 0.94, 0.6662], ["O", 0.7723, 0.9423, 0.8753], ["O", 0.4804, 0.7899, 0.7679], ["O", 0.3287, 0.1581, 0.9674], ["O", 0.8138, 0.1306, 0.6202], ["O", 0.4883, 0.1168, 0.9163], ["O", 0.8696, 0.6981, 0.9631], ["Si", 0.4699, 0.5029, 0.8659], ["O", 0.6586, 0.4643, 0.9198], ["Si", 0.1778, 0.0888, 0.8331], ["Si", 0.6975, 0.3659, 0.6545], ["Si", 0.417, 0.2803, 0.7563], ["O", 0.9751, 0.6136, 0.9131], ["O", 0.664, 0.8396, 0.617], ["Si", 0.4844, 0.2932, 0.8199], ["O", 0.0025, 0.4669, 0.7563], ["O", 0.4146, 0.7895, 0.6655], ["O", 0.4871, 0.9818, 0.9645], ["O", 0.5282, 0.0154, 0.8635], ["O", 0.8777, 0.6621, 0.6197], ["O", 0.6638, 0.0203, 0.9224], ["O", 0.1431, 0.2941, 0.9669], ["Si", 0.0154, 0.6212, 0.8796], ["Si", 0.6705, 0.3139, 0.7136], ["O", 0.1051, 0.8581, 0.7577], ["Si", 0.3233, 0.0093, 0.6321], ["Si", 0.7892, 0.9785, 0.6335], ["O", 0.6021, 0.6671, 0.8618], ["O", 0.9385, 0.6687, 0.7982], ["O", 0.1632, 0.2277, 0.8248], ["O", 0.3367, 0.1564, 0.6179]]}, "definitions": "The barrier for holes is the channel's valence edge less the insulator's, and that for electrons is the insulator's conduction edge less the channel's. By our own rule, the glass's valence edge passes over one filled level for every 20 anions, which in oxides usually puts it 0.2 to 0.7 eV under the highest, and with nitrogen can put it further. Its conduction edge passes over up to as many empty levels that are spread over fewer than ten atoms.", "run_times": ["r²SCAN and HSE06 on the channel's crystal in our DFT code (8 atoms): 8 s on 16 vCPUs (Intel Xeon).", "melt, quench and vibrations of the glass with PET-MAD, 6 runs (116 atoms): 1,670 to 2,416 s each on 4 vCPUs (AMD EPYC, Intel Xeon).", "r²SCAN relaxation of the glass in our DFT code, 6 runs (116 atoms): 146 to 759 s each on 16 vCPUs (AMD EPYC, Intel Xeon).", "levels of the glass in our DFT code, once with HSE06 and twice with dielectric-dependent PBE0, 6 runs (116 atoms): 254 to 1,258 s each on 16 vCPUs (AMD EPYC, Intel Xeon).", "melt and quench of the insulator on the channel with PET-MAD, 10 runs (296 atoms): 1,083 to 3,422 s each on 16 vCPUs (AMD EPYC).", "r²SCAN relaxation of the stack in our DFT code, 10 runs (392 atoms): 172 to 1,094 s each on 16 vCPUs (AMD EPYC, Intel Xeon)."]}